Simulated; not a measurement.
{"material": "Rh(111) on C(0001) (graphite structure)", "family": "metal films on covalent crystals", "design": {"metal": "Rh(111)", "substrate": "graphite(0001)"}, "interface": "Rh(111) on C(0001) (graphite structure)", "metal_structure": "fcc", "model": "A clean film on a clean face, at 0 K. It is strained to a common cell with at least six of its atoms to a layer, and never to a smaller one or a multiple of that, even where the two lattices match, so it usually meets the face at many different sites. The work of adhesion is the work to part them, or twice the metal's surface energy if that is less. The contact angle follows from it by the Young–Dupré equation.", "method": "r²SCAN+rVV10 with PAW at 450 eV, in the DFT code. The learned potential PET-MAD searched for the face's reconstruction and the film's placing, and DFT relaxed the lowest that it found, with the ceramic's lower half held and the film's outer layers rigid. There is no dipole correction. The ceramic's surface energy is for a slab 50 Å thick, with four times the layers of the one under the film and all its atoms free, by r²SCAN+rVV10, with its own PAW datasets and a smooth cutoff centred on 450 eV, with a dipole correction and 0.05 eV of smearing. A slab half as thick gives the same within 1%. Each material's crystal, the ceramic's surface energy, the metal's and an insulator's band edges were calculated once beforehand, and aren't among this design's timed runs. The crystals and edges are from the DFT code, and a surface energy whose method isn't given above is from the DFT code.", "check_against_measurements": {"summary": "This method failed its check. The work of adhesion was compared with published wetting, mostly read at second hand. Nearly all is of liquid drops, whose works were divided by 0.78, the median ratio of the liquids' measured tensions to the calculated surface energies. On 27 pairs, changes were 0.65 J/m² off, where 0.45 was allowed and predicting none gives 0.61, and the values were 0.7 J/m² too high on average, perhaps because the measured faces were oxidised. Changes of metal on one crystal were 0.44 off, against 0.70, and changes of crystal 0.92, against 0.36. The angle was not scored, and the height and the barrier are unchecked. Only six of the listed crystals were compared, and no film of Sb, Bi or a compound.", "properties": {}}, "known_limit": "The work to part is the strained film's, while the metal's surface energy is the unstrained one. The contact angle, the cap on the work of adhesion and any interface energy therefore mix the two, and may be biased where the strain changes the film's area by over 5%, as it does in this cell. The size of that bias wasn't calculated.", "caution": "Some of these results are doubtful; see the notes after them.", "work_of_adhesion_J_per_m2": 0.72, "work_to_part_J_per_m2": 0.72, "work_to_part_before_sides_relax_J_per_m2": 0.95, "work_to_part_by_PET_MAD_J_per_m2": 0.2, "given_back_as_sides_relax_J_per_m2": {"film": 0.04, "ceramic": 0.18}, "contact_angle_degrees": 137, "metal_surface_energy_J_per_m2": 2.67, "ceramic_surface_energy_mean_of_both_faces_J_per_m2": 0.22, "first_layer_above_highest_ceramic_atom_angstrom": 2.24, "first_layer_to_nearest_ceramic_atom": {"Rh–C": {"least_angstrom": 2.28, "mean_angstrom": 2.38, "film_atoms": 7, "film_atoms_near_the_least": 6, "near_means_within_angstrom": 0.35}}, "in_the_top_angstrom_of_a_cell_of_the_bare_face": "2 C", "area_angstrom2": 47.0, "film_principal_strains": [0.0393, 0.0393], "angle_as_laid_between_film_shortest_in_plane_bond_and_face_shortest_repeat_degrees": 19.1, "k_mesh": [4, 4, 1], "structure_relaxed_by_PET_MAD": {"cell_angstrom": [[7.365, 0.0, 0.0], [-3.683, 6.379, 0.0], [0.0, 0.0, 31.022]], "elements": ["C", "C", "C", "C", "C", "C", "C", "C", "C", "C", "C", "C", "C", "C", "C", "C", "C", "C", "C", "C", "C", "C", "C", "C", "C", "C", "C", "C", "C", "C", "C", "C", "C", "C", "C", "C", "C", "C", "C", "C", "C", "C", "C", "C", "C", "C", "C", "C", "C", "C", "C", "C", "C", "C", "C", "C", "C", "C", "C", "C", "C", "C", "C", "C", "C", "C", "C", "C", "C", "C", "C", "C", "Rh", "Rh", "Rh", "Rh", "Rh", "Rh", "Rh", "Rh", "Rh", "Rh", "Rh", "Rh", "Rh", "Rh", "Rh", "Rh", "Rh", "Rh", "Rh", "Rh", "Rh", "Rh", "Rh", "Rh", "Rh", "Rh", "Rh", "Rh"], "positions_angstrom": [[3.646, 6.362, 5.5], [6.101, 2.109, 5.5], [4.874, 4.235, 5.5], [-1.264, 6.362, 5.5], [1.191, 2.109, 5.5], [-0.037, 4.235, 5.5], [1.191, 6.362, 5.5], [3.646, 2.109, 5.5], [2.418, 4.235, 5.5], [1.191, 0.692, 5.5], [-0.037, 2.818, 5.5], [-1.264, 4.944, 5.5], [3.646, 0.692, 5.5], [2.418, 2.818, 5.5], [1.191, 4.944, 5.5], [6.101, 0.692, 5.5], [4.873, 2.818, 5.5], [3.646, 4.944, 5.5], [0.0, 0.0, 9.065], [-1.228, 2.126, 9.065], [-2.455, 4.252, 9.065], [2.455, 0.0, 9.065], [1.228, 2.126, 9.065], [0.0, 4.252, 9.065], [4.91, 0.0, 9.065], [3.683, 2.126, 9.065], [2.455, 4.252, 9.065], [0.0, 1.418, 9.065], [-1.228, 3.544, 9.065], [-2.455, 5.67, 9.065], [2.455, 1.418, 9.065], [1.228, 3.544, 9.065], [0.0, 5.67, 9.065], [4.91, 1.418, 9.065], [3.683, 3.544, 9.065], [2.455, 5.67, 9.065], [-0.05, -0.007, 12.964], [-1.277, 2.119, 12.965], [-2.505, 4.245, 12.963], [2.405, -0.007, 12.963], [1.178, 2.119, 12.964], [-0.05, 4.245, 12.963], [4.86, -0.007, 12.965], [3.633, 2.119, 12.964], [2.405, 4.245, 12.964], [1.178, 0.701, 12.964], [-0.05, 2.828, 12.964], [-1.277, 4.954, 12.964], [3.633, 0.701, 12.964], [2.405, 2.828, 12.964], [1.178, 4.954, 12.965], [6.088, 0.701, 12.965], [4.86, 2.828, 12.964], [3.633, 4.954, 12.964], [-0.159, -0.041, 16.742], [-1.401, 2.099, 16.746], [-2.618, 4.22, 16.569], [2.287, -0.048, 16.573], [1.053, 2.089, 16.742], [-0.18, 4.218, 16.57], [4.733, -0.048, 16.752], [3.514, 2.085, 16.741], [2.288, 4.217, 16.738], [-0.165, 1.377, 16.741], [-1.399, 3.515, 16.57], [-2.616, 5.628, 16.57], [2.29, 1.368, 16.751], [1.045, 3.507, 16.747], [-0.177, 5.626, 16.573], [4.74, 1.386, 16.75], [3.52, 3.515, 16.742], [2.282, 5.628, 16.734], [5.944, 4.919, 19.177], [3.332, 3.975, 19.097], [8.08, 3.137, 19.095], [3.817, 6.736, 19.091], [8.582, 5.862, 19.096], [1.756, 8.542, 19.085], [6.428, 7.66, 19.101], [7.54, 4.625, 21.211], [4.885, 3.692, 21.212], [9.627, 2.8, 21.239], [5.407, 6.458, 21.212], [2.792, 5.526, 21.214], [3.32, 8.276, 21.212], [8.04, 7.359, 21.215], [9.102, 4.317, 23.335], [6.472, 3.406, 23.335], [3.842, 2.494, 23.335], [6.998, 6.139, 23.335], [4.368, 5.228, 23.335], [4.894, 7.962, 23.335], [2.263, 7.05, 23.335], [5.946, 4.924, 25.522], [3.316, 4.013, 25.522], [8.05, 3.102, 25.522], [3.842, 6.747, 25.522], [8.576, 5.836, 25.522], [1.737, 8.569, 25.522], [6.472, 7.658, 25.522]]}, "structure_relaxed_by_DFT": {"cell_angstrom": [[7.365, 0.0, 0.0], [-3.683, 6.379, 0.0], [0.0, 0.0, 31.022]], "elements": ["C", "C", "C", "C", "C", "C", "C", "C", "C", "C", "C", "C", "C", "C", "C", "C", "C", "C", "C", "C", "C", "C", "C", "C", "C", "C", "C", "C", "C", "C", "C", "C", "C", "C", "C", "C", "C", "C", "C", "C", "C", "C", "C", "C", "C", "C", "C", "C", "C", "C", "C", "C", "C", "C", "C", "C", "C", "C", "C", "C", "C", "C", "C", "C", "C", "C", "C", "C", "C", "C", "C", "C", "Rh", "Rh", "Rh", "Rh", "Rh", "Rh", "Rh", "Rh", "Rh", "Rh", "Rh", "Rh", "Rh", "Rh", "Rh", "Rh", "Rh", "Rh", "Rh", "Rh", "Rh", "Rh", "Rh", "Rh", "Rh", "Rh", "Rh", "Rh"], "positions_angstrom": [[3.646, 6.362, 5.5], [6.101, 2.109, 5.5], [4.874, 4.235, 5.5], [-1.264, 6.362, 5.5], [1.191, 2.109, 5.5], [-0.037, 4.235, 5.5], [1.191, 6.362, 5.5], [3.646, 2.109, 5.5], [2.418, 4.235, 5.5], [1.191, 0.692, 5.5], [-0.037, 2.818, 5.5], [-1.264, 4.944, 5.5], [3.646, 0.692, 5.5], [2.418, 2.818, 5.5], [1.191, 4.944, 5.5], [6.101, 0.692, 5.5], [4.873, 2.818, 5.5], [3.646, 4.944, 5.5], [0.0, 0.0, 9.065], [-1.228, 2.126, 9.065], [-2.455, 4.252, 9.065], [2.455, 0.0, 9.065], [1.228, 2.126, 9.065], [0.0, 4.252, 9.065], [4.91, 0.0, 9.065], [3.683, 2.126, 9.065], [2.455, 4.252, 9.065], [0.0, 1.418, 9.065], [-1.228, 3.544, 9.065], [-2.455, 5.67, 9.065], [2.455, 1.418, 9.065], [1.228, 3.544, 9.065], [0.0, 5.67, 9.065], [4.91, 1.418, 9.065], [3.683, 3.544, 9.065], [2.455, 5.67, 9.065], [-0.08, -0.011, 12.5], [-1.308, 2.116, 12.501], [-2.535, 4.242, 12.492], [2.375, -0.011, 12.493], [1.147, 2.116, 12.504], [-0.08, 4.242, 12.494], [4.83, -0.011, 12.502], [3.603, 2.116, 12.504], [2.375, 4.242, 12.504], [1.147, 0.698, 12.499], [-0.08, 2.825, 12.499], [-1.308, 4.95, 12.489], [3.602, 0.698, 12.5], [2.375, 2.824, 12.506], [1.147, 4.951, 12.5], [6.058, 0.698, 12.504], [4.83, 2.824, 12.498], [3.603, 4.95, 12.498], [-0.136, -0.043, 15.997], [-1.383, 2.101, 15.994], [-2.599, 4.221, 15.768], [2.308, -0.05, 15.771], [1.074, 2.088, 16.013], [-0.162, 4.215, 15.772], [4.749, -0.05, 15.993], [3.533, 2.084, 16.008], [2.307, 4.216, 16.014], [-0.147, 1.374, 16.011], [-1.382, 3.514, 15.768], [-2.595, 5.628, 15.768], [2.31, 1.363, 16.005], [1.06, 3.506, 16.006], [-0.158, 5.622, 15.77], [4.761, 1.383, 16.0], [3.542, 3.517, 16.004], [2.299, 5.63, 16.005], [5.977, 4.947, 18.334], [3.366, 3.976, 18.233], [8.115, 3.164, 18.242], [3.845, 6.742, 18.227], [8.594, 5.887, 18.239], [1.804, 8.58, 18.24], [6.451, 7.684, 18.235], [7.571, 4.64, 20.392], [4.916, 3.721, 20.391], [9.662, 2.82, 20.411], [5.442, 6.479, 20.39], [2.829, 5.554, 20.39], [3.344, 8.294, 20.394], [8.077, 7.37, 20.393], [9.131, 4.335, 22.486], [6.5, 3.424, 22.486], [3.87, 2.513, 22.486], [7.026, 6.158, 22.486], [4.396, 5.246, 22.486], [4.922, 7.98, 22.486], [2.292, 7.069, 22.486], [5.974, 4.943, 24.673], [3.344, 4.032, 24.673], [8.079, 3.12, 24.673], [3.87, 6.765, 24.673], [8.605, 5.854, 24.673], [1.766, 8.588, 24.673], [6.5, 7.676, 24.673]]}, "notes_on_the_results": {"warnings": ["The ceramic itself would cleave for less than the work of adhesion, at 0.43 J/m².", "The film lies on a thinner slab than the surface energy is for, and wasn't tried on a thicker one.", "PET-MAD has no long-range dispersion, and widens the gaps between this crystal's layers. The lowest is held 6% too wide. DFT may have stopped before the upper ones closed, so a rise of the whole top layer isn't the film's doing, and the work to part may be a little low."]}, "run_times": ["search of a film's placings with PET-MAD (100 atoms): 75 s on 16 vCPUs (AMD EPYC).", "r²SCAN+rVV10 relaxation of a slab, 5 runs (28 to 100 atoms): 77 to 569 s each on 16 vCPUs (AMD EPYC, Intel Xeon)."]}